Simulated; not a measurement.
{"formula": "SrCuBr3", "space_group": "Pna2_1", "property": "relaxed structure and formation energy", "method": {"name": "r²SCAN+rVV10", "program": "dft"}, "notes": ["A learned potential took the relaxation's first steps, and DFT finished it. No distortion of lower symmetry was looked for, except any that an order of spins or orbitals brings, so the crystal may be unstable against one.", "The hull is built from a list of measured and predicted phases of these elements, in the same method. Most of those were relaxed by a learned potential and then loosely by DFT, which in a few left the potential's cell as it was.", "In our tests the cohesive energies of 22 transition metals missed by 0.4 eV per atom on average, and a compound carries its elements' errors in proportion.", "A label such as Br1 counts that element's sites, in the structure's order.", "The formation energy is relative to fcc Sr (ferromagnetic in r²SCAN+rVV10, unlike the real metal; the moments lower that metal by about 8 meV per Sr atom), fcc Cu and solid Br₂.", "Our list of phases has no other structure of this formula, so none was compared.", "r²SCAN binds monovalent Cu in halides too weakly against divalent Cu and the metal, by 0.3 to 0.5 eV for each Cu atom in our tests against measurement. So it makes the real CuCl, CuBr and CuI unstable, and halides with less Cu too stable.", "r²SCAN+rVV10 puts Cu's and Ag's filled d levels too high, so such a compound's gap is typically 1 to 2 eV too narrow, and can close."], "values": {"formation_energy_eV_per_atom": -1.557, "energy_above_hull_meV_per_atom": 39, "cohesive_energy_eV_per_atom": 3.66, "band_gap_eV": 2.91, "gap_is_direct": true, "least_direct_gap_eV": 2.91, "density_g_per_cm3": 4.71, "volume_Å3_per_atom": 27.59, "magnetic_order": "none", "dimensions_of_bonding": 3, "is_polar": true, "nearest_neighbours_Å": {"Cu–Br": 2.33, "Sr–Br": 3.05}, "neighbours": {"Sr": "8 Br at 3.05 to 3.52 Å", "Cu": "3 Br (1 at 2.33, 1 at 2.34 and 1 at 2.39 Å) [CuBr₃ trigonal plane]", "Br1": "1 Cu at 2.33 Å and 2 Sr at 3.05 and 3.10 Å", "Br2": "1 Cu at 2.34 Å and 3 Sr (1 at 3.11, 1 at 3.17 and 1 at 3.48 Å)", "Br3": "1 Cu at 2.39 Å and 3 Sr (1 at 3.10, 1 at 3.13 and 1 at 3.52 Å)"}, "shortest_distances_of_other_pairs_Å": {"Sr–Cu": 3.63}, "lowest_mixture_of_other_formulas": [{"formula": "SrBr2", "space_group": "P4/n", "share_of_atoms": 0.6, "formation_energy_eV_per_atom": -2.424, "structure_is_from": "the Materials Project"}, {"formula": "Cu3Br4", "space_group": "P-43m", "share_of_atoms": 0.35, "formation_energy_eV_per_atom": -0.405, "structure_is_from": "OQMD"}, {"formula": "Cu", "share_of_atoms": 0.05}], "energy_above_that_mixture_meV_per_atom": 39}, "structure": {"cell": {"a": 7.965, "b": 6.957, "c": 9.957}, "sites": [["Sr", "4a", 0.1188, 0.0579, 0], ["Cu", "4a", 0.152, 0.5912, 0.1606], ["Br", "4a", 0.046, 0.3453, 0.4936], ["Br", "4a", 0.1709, 0.8277, 0.6929], ["Br", "4a", 0.1863, 0.8477, 0.3175]], "relaxed_in": "r²SCAN+rVV10", "before_relaxation": {"source": "a calculated one from the Alexandria database", "space_group": "Pna2_1", "cell": {"a": 7.999, "b": 7.136, "c": 10.428}, "sites": [["Sr", "4a", 0.1193, 0.061, 0], ["Cu", "4a", 0.1528, 0.5914, 0.1568], ["Br", "4a", 0.0485, 0.3334, 0.4987], ["Br", "4a", 0.174, 0.8265, 0.6866], ["Br", "4a", 0.1786, 0.831, 0.3207]]}}, "notes_on_the_results": {"notes": ["Through its 8 Br, Sr shares edges with 4 Sr and 2 Cu, and corners with 6 Sr and 4 Cu. Through its 3 Br, Cu shares edges with 2 Sr, and corners with 4 Sr.", "No moments survive from a start with parallel spins.", "The band gap is direct, at Γ."], "on_the_method": {"known_error": "On compounds with a large volume per atom in our tests, it missed measured formation enthalpies by 0.06 eV per atom and volumes by 1.7% on average. Its competing phases and elements may have used any of our builds. Put on one zero, their energies agreed within 0.13 meV per atom in nine of ten, but about one magnetic run in fifty ended in another state."}}, "run_times": {"relaxation_and_ground_state": ["The learned potential PET-MAD, first guess at the structure, which DFT may not use (20 atoms): 14 s on 4 vCPUs (AMD EPYC).", "r²SCAN+rVV10 single point, 2 runs (20 atoms): 7 s (72 k-points) and 19 s (24 k-points, spin-polarised) on 16 vCPUs.", "r²SCAN+rVV10 relaxation (20 atoms, 24 k-points, 7 steps): 27 s on 16 vCPUs (Intel Xeon).", "r²SCAN+rVV10 single point with band energies (20 atoms, 24 k-points, bands at 42 k-points): 15 s on 16 vCPUs (AMD EPYC).", "r²SCAN+rVV10 single point with band energies (20 atoms, 24 k-points, bands at 4 k-points): 11 s on 4 vCPUs (AMD EPYC).", "Together these used 20 vCPU-minutes."]}}